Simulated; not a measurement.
{"formula": "Ni14GaSn", "space_group": "P4/mmm", "property": "relaxed structure and formation energy", "method": {"name": "r²SCAN", "program": "dft", "known_error": "On magnetic metals in our tests, it missed measured formation enthalpies by 0.08 eV per atom and volumes by 2% on average. Its competing phases and elements may have used any of our builds. Put on one zero, their energies agreed within 0.13 meV per atom in nine of ten, but about one magnetic run in fifty ended in another state."}, "notes": ["A learned potential took the relaxation's first steps, and DFT finished it. No distortion of lower symmetry was looked for, except any that an order of spins or orbitals brings, so the crystal may be unstable against one.", "The values with spin–orbit coupling rest on a further run, with no atom moved and the spins started along c. All the others leave it out.", "The hull is built from a list of measured and predicted phases of these elements, in the same method. Most of those were relaxed by a learned potential and then loosely by DFT, which in a few left the potential's cell as it was.", "In our tests the cohesive energies of 22 transition metals missed by 0.4 eV per atom on average, and a compound carries its elements' errors in proportion.", "The states at the Fermi level are averaged over about 0.1 eV.", "A label such as Ni1 counts that element's sites, in the structure's order.", "The formation energy is relative to ferromagnetic fcc Ni, α-Ga and grey Sn.", "Our list of phases has no other structure of this formula, so none was compared.", "r²SCAN puts grey tin, the reference for Sn, about 0.1 eV per atom too far below white tin, the metal (against the real difference in Mehl et al., arXiv:2010.07168). So a metal's formation energy can be about 0.1 eV too high for each Sn atom, as our fit to measured intermetallics also finds, with a wide scatter. That changes its energy above the hull only where elemental Sn is a competing phase.", "r²SCAN can give a metal moments that are too large, or that the real one lacks, and can choose the wrong order."], "caution": "Some of these results are doubtful; see the notes after them.", "values": {"formation_energy_eV_per_atom": -0.061, "energy_above_hull_meV_per_atom": 42, "cohesive_energy_eV_per_atom": 4.51, "band_gap_eV": 0.0, "states_at_fermi_level_per_eV_per_atom": 1.07, "unenhanced_sommerfeld_coefficient_mJ_per_K2_per_mol_of_atoms": 2.53, "density_g_per_cm3": 9.34, "volume_Å3_per_atom": 11.22, "magnetic_order": "ferromagnetic", "kind_of_order_is_decided_in_this_method": false, "net_moment_μB_per_formula_unit": 8.11, "formation_energy_with_spin_orbit_eV_per_atom": -0.061, "band_gap_with_spin_orbit_eV": 0.0, "states_at_fermi_level_with_spin_orbit_per_eV_per_atom": 1.09, "dimensions_of_bonding": 3, "is_polar": false, "nearest_neighbours_Å": {"Ni–Ni": 2.43, "Ni–Ga": 2.52, "Ni–Sn": 2.52}, "neighbours": {"Ni1 and Ni4": "12 Ni at 2.43 to 2.52 Å [cuboctahedron]", "Ni2": "12 Ni (8 at 2.47 and 4 at 2.52 Å) [cuboctahedron]", "Ni3": "2 Ga at 2.52 Å, 2 Sn at 2.52 Å and 8 Ni at 2.57 Å [cuboctahedron]", "Ni5": "10 Ni at 2.43 to 2.57 Å, 1 Ga at 2.55 Å and 1 Sn at 2.59 Å [cuboctahedron]", "Ga": "12 Ni (4 at 2.52 and 8 at 2.55 Å) [cuboctahedron]", "Sn": "12 Ni (4 at 2.52 and 8 at 2.59 Å) [cuboctahedron]"}, "shortest_distances_of_other_pairs_Å": {"Ga–Sn": 3.56}, "lowest_mixture_of_other_formulas": [{"formula": "Ni", "share_of_atoms": 0.594}, {"formula": "Ni3Ga", "space_group": "Pm-3m", "share_of_atoms": 0.25, "formation_energy_eV_per_atom": -0.278, "structure_is_from": "the Materials Project"}, {"formula": "Ni3Sn2", "space_group": "Pnma", "share_of_atoms": 0.156, "formation_energy_eV_per_atom": -0.215, "structure_is_from": "the Materials Project"}], "energy_above_that_mixture_meV_per_atom": 42}, "structure": {"cell": {"a": 5.041, "c": 7.065}, "sites": [["Ni", "1a", 0, 0, 0], ["Ni", "1c", 0.5, 0.5, 0], ["Ni", "2e", 0, 0.5, 0.5], ["Ni", "2f", 0, 0.5, 0], ["Ni", "8r", 0.2458, 0.2458, 0.2378], ["Ga", "1b", 0, 0, 0.5], ["Sn", "1d", 0.5, 0.5, 0.5]], "relaxed_in": "r²SCAN", "before_relaxation": {"source": "a calculated one from the Alexandria database", "space_group": "P4/mmm", "cell": {"a": 5.107, "c": 7.094}, "sites": [["Ni", "1a", 0, 0, 0], ["Ni", "1c", 0.5, 0.5, 0], ["Ni", "2e", 0, 0.5, 0.5], ["Ni", "2f", 0, 0.5, 0], ["Ni", "8r", 0.2459, 0.2459, 0.2388], ["Ga", "1b", 0, 0, 0.5], ["Sn", "1d", 0.5, 0.5, 0.5]]}}, "notes_on_the_results": {"notes": ["The relaxed crystal is itself among the listed phases, one from Alexandria.", "The magnetic order is undecided, since the lowest states are too close to rank with confidence."]}, "run_times": {"relaxation_and_ground_state": ["The learned potential PET-OMat, first guess at the structure, which DFT may not use (16 atoms): 9 s on 4 vCPUs (Intel Xeon).", "r²SCAN single point, 15 runs: from 10 s (16 atoms, 256 k-points, light settings) to 4.2 min (32 atoms, 588 k-points, spin-polarised) on 4 vCPUs, summing to 15 min.", "r²SCAN single point (16 atoms, 1,210 k-points, spin-polarised): 22 s on 16 vCPUs (AMD EPYC).", "r²SCAN relaxation, 2 runs (spin-polarised): 25 s (16 atoms, 216 k-points, 5 steps) and 2.9 min (32 atoms, 588 k-points, 4 steps) on 16 vCPUs.", "r²SCAN relaxation (16 atoms, 216 k-points, 7 steps): 40 s on 4 vCPUs (Intel Xeon 6975P-C).", "r²SCAN single point with band energies (16 atoms, 1,176 k-points, bands at 138 k-points, spin-polarised): 2.3 min on 4 vCPUs (AMD EPYC).", "r²SCAN single point with density of states (16 atoms, 108 k-points, 864-point k-mesh for the density of states, spin-polarised): 82 s on 4 vCPUs (Intel Xeon Platinum 8488C).", "r²SCAN+SOC single point with density of states (16 atoms, 108 k-points, 864-point k-mesh for the density of states): 4.0 min on 4 vCPUs (Intel Xeon 6975P-C).", "Together these used 2.5 vCPU-hours."]}}